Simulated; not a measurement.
{"formula": "LaCu6Al6", "space_group": "Immm", "property": "plasma frequency and Fermi velocity", "method": {"name": "r²SCAN", "program": "The DFT code and BoltzTraP2 26.3.1", "known_error": "In our tests on 28 metals, its plasma frequencies missed the measured ones by 13% in the median and were mostly too high, most of all in the magnets Fe and FeSn, at 1.7 and 2.6 times the measured."}, "notes": ["BoltzTraP2 interpolated the bands from 439 irreducible k-points. The sums over the Fermi surface are at 300 K, without spin–orbit coupling. The plasma frequency is Drude's, unscreened. All electrons are taken to have one mean free path λ, which isn't calculated. Correlations that make electrons heavier are left out."], "values": {"plasma_frequency_eV": 5.18, "rms_fermi_velocity_1e5_m_per_s": 7.97, "resistivity_times_mean_free_path_1e-16_ohm_m2": 15.2, "lowest_plasma_frequency_eV": 4.67, "highest_plasma_frequency_eV": 6.0, "resistivity_times_mean_free_path_along_best_axis_1e-16_ohm_m2": 11.2, "resistivity_times_mean_free_path_along_worst_axis_1e-16_ohm_m2": 18.5}, "structure": {"cell": {"a": 5.016, "b": 8.69, "c": 8.842}, "sites": [["La", "2a", 0, 0, 0], ["Cu", "4h", 0, 0.2647, 0.5], ["Cu", "8k", 0.25, 0.25, 0.25], ["Al", "4g", 0, 0.3486, 0], ["Al", "4i", 0, 0, 0.3521], ["Al", "4j", 0.5, 0, 0.2124]], "relaxed_in": "r²SCAN", "starting_structure": "a calculated one from the Alexandria database"}, "ground_state": {"method": "r²SCAN", "program": "dft", "energy_above_hull_meV_per_atom": 35, "magnetic_order": "none"}, "notes_on_the_results": {"notes": ["The plasma frequency is 6.00 eV along a, 4.76 along b and 4.67 along c, with a root mean square of 5.18. On their own k-mesh, these sums have 0.24 states per eV and atom at the Fermi level.", "The resistivity times λ is 11.2 × 10⁻¹⁶ Ω m² along a, 18.5 along c and 18.5 along b, with a harmonic mean of 15.2."]}, "run_times": {"this_property": ["r²SCAN single point with band energies, 5 runs (13 atoms, 256 k-points): from 10 s (bands at 72 k-points) to 20 s (bands at 439 k-points) on 16 vCPUs (AMD EPYC), summing to 82 s.", "BoltzTraP2, band interpolation and Boltzmann transport, 3 runs (13 atoms, 6 bands): from 9 s (200 irreducible k-points) to 12 s (72 irreducible k-points) on 4 vCPUs (AMD EPYC), summing to 31 s.", "Together these used 24 vCPU-minutes."]}}